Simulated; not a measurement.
{"series": "on several surfaces: VO(OiPr)₃ binds at X–H and loses OiPr as iPrOH", "what_changes": "the surface", "about": "These values are gathered from the members' own records, and the series may have further members that aren't given here. A pair of members is compared in the methods that have both. The methods disagree on it if two put it in opposite orders, each by more than any stated margin, and it's otherwise too close to tell if one is within that margin. Signs are counted likewise. A percentage is null where the mean size is within the margin. Agreement between methods doesn't show that they're right.", "quantities": [{"quantity": "the barrier from the lowest earlier minimum on the surface to the saddle, in eV", "methods_and_checks": [{"for": ["Si(100)-(2×1), with one H on each dimer atom"], "about": "Plane-wave PAW DFT on slabs in the DFT code, with no zero-point terms. A learned potential proposed the structures, r²SCAN+rVV10 converged them, and any other method is a single point on those. This sort of step hasn't been checked against measurements. Where 17 of our saddles' energies from the gas were set against experiments, mostly for small molecules on silicon and metals, r²SCAN+rVV10 was off by 0.38 eV on average (70% of their mean size), and too low in 16. On the same structures the error was 0.30 eV (55%) in rev-vdW-DF2, 0.28 eV (51%) in RPBE. RPBE has no dispersion term, so can put a state that dispersion binds, as it does a large adsorbed molecule, far too high. The methods' agreement is therefore also counted without it. A value “on a cluster” is a hybrid's on the slab, corrected to the named method on a cluster that is cut from it, and so isn't independent of that hybrid's."}, {"for": ["hydroxylated monoclinic HfO₂(-111), with 2.3 terminal OH and 2.3 bridging OH per nm²", "hydroxylated α-Al₂O₃(0001), with 15.3 bridging OH per nm²", "α-cristobalite SiO₂(101) with 4.9 single silanols per nm²", "β-Si₃N₄(0001) with 6.0 NH₂ and 6.0 NH per nm²"], "about": "Plane-wave PAW DFT on slabs in the DFT code, with no zero-point terms. A learned potential proposed the structures, r²SCAN+rVV10 converged them, and any other method is a single point on those. This sort of step missed our check against measurements. Against 4 measured apparent activation energies, of silanes with silica's OH and of water with Al–CH₃, with zero-point terms added, r²SCAN+rVV10 was off by 0.27 eV on average (31% of their mean size), and too low in 2. On the same structures the error was 0.26 eV (30%) in HSE06-D3(BJ), 0.28 eV (33%) in rev-vdW-DF2, 0.48 eV (56%) in RPBE. Of 5 differences over 0.3 eV between those cases, r²SCAN+rVV10 had the right sign in 3, and was off by 0.45 eV (55%) on average. One reference was measured in supercritical CO₂, and one is our slope through two measured rates. No barrier of a metal precursor, or on a nitride, was checked. As a rough test of energies, one molecule's ligand exchanges in r²SCAN+rVV10 released this share of a whole cycle's measured heat, which includes the film's condensation: 72% for Al₂O₃. RPBE has no dispersion term, so can put a state that dispersion binds, as it does a large adsorbed molecule, far too high. The methods' agreement is therefore also counted without it."}], "members": [{"member": "Si(100)-(2×1), with one H on each dimer atom", "note": "Its own record lists a doubt.", "r²SCAN+rVV10": 1.53, "HSE06-D3(BJ)": 1.49, "rev-vdW-DF2": 1.49, "RPBE": 1.61, "ωB97M-V on a cluster": 1.7}, {"member": "hydroxylated monoclinic HfO₂(-111), with 2.3 terminal OH and 2.3 bridging OH per nm²", "note": "Its own record lists a doubt.", "r²SCAN+rVV10": 0.46, "HSE06-D3(BJ)": 0.52, "rev-vdW-DF2": 0.39, "RPBE": 0.35, "ωB97M-V": 0.56}, {"member": "hydroxylated α-Al₂O₃(0001), with 15.3 bridging OH per nm²", "r²SCAN+rVV10": 1.05, "HSE06-D3(BJ)": 1.16, "rev-vdW-DF2": 0.98, "RPBE": 1.32, "ωB97M-V": 1.31}, {"member": "α-cristobalite SiO₂(101) with 4.9 single silanols per nm²", "r²SCAN+rVV10": 0.75, "HSE06-D3(BJ)": 0.81, "rev-vdW-DF2": 0.73, "RPBE": 0.55, "ωB97M-V": 0.84}, {"member": "β-Si₃N₄(0001) with 6.0 NH₂ and 6.0 NH per nm²", "r²SCAN+rVV10": 1.05, "HSE06-D3(BJ)": 1.15, "rev-vdW-DF2": 1.14, "RPBE": 1.72, "ωB97M-V": 1.17}], "agreement": {"margin": 0.03, "all methods but RPBE and ωB97M-V on a cluster": {"on_each_member's_sign": {"agree": 5, "disagree": 0}, "on_each_pair's_order": {"agree": 9, "disagree": 1}}, "all methods": {"on_each_member's_sign": {"agree": 5, "disagree": 0}, "on_each_pair's_order": {"agree": 8, "disagree": 2}}, "HSE06-D3(BJ) against r²SCAN+rVV10": {"on_each_member's_sign": {"agree": 5, "disagree": 0}, "on_each_pair's_order": {"agree": 9, "disagree": 0, "too_close_to_tell": 1}, "mean_difference": 0.058, "mean_absolute_difference_as_percent_of_the_mean_size": 7.6, "mean_absolute_difference_in_changes_between_members_as_percent_of_their_mean_size": 13.9}, "rev-vdW-DF2 against r²SCAN+rVV10": {"on_each_member's_sign": {"agree": 5, "disagree": 0}, "on_each_pair's_order": {"agree": 9, "disagree": 0, "too_close_to_tell": 1}, "mean_difference": -0.022, "mean_absolute_difference_as_percent_of_the_mean_size": 6.0, "mean_absolute_difference_in_changes_between_members_as_percent_of_their_mean_size": 15.2}, "ωB97M-V against r²SCAN+rVV10": {"on_each_member's_sign": {"agree": 4, "disagree": 0}, "on_each_pair's_order": {"agree": 5, "disagree": 0, "too_close_to_tell": 1}, "mean_difference": 0.142, "mean_absolute_difference_as_percent_of_the_mean_size": 17.2, "mean_absolute_difference_in_changes_between_members_as_percent_of_their_mean_size": 25.6}, "RPBE against r²SCAN+rVV10": {"on_each_member's_sign": {"agree": 5, "disagree": 0}, "on_each_pair's_order": {"agree": 8, "disagree": 1, "too_close_to_tell": 1}, "mean_difference": 0.142, "mean_absolute_difference_as_percent_of_the_mean_size": 27.5, "mean_absolute_difference_in_changes_between_members_as_percent_of_their_mean_size": 86.9}}}, {"quantity": "the largest rise on the whole way from the reactants to the products, any desorption included, in eV", "methods_and_checks": [{"for": ["Si(100)-(2×1), with one H on each dimer atom"], "about": "Plane-wave PAW DFT on slabs in the DFT code, with no zero-point terms. A learned potential proposed the structures, r²SCAN+rVV10 converged them, and any other method is a single point on those. This sort of step hasn't been checked against measurements. Where 17 of our saddles' energies from the gas were set against experiments, mostly for small molecules on silicon and metals, r²SCAN+rVV10 was off by 0.38 eV on average (70% of their mean size), and too low in 16. On the same structures the error was 0.30 eV (55%) in rev-vdW-DF2, 0.28 eV (51%) in RPBE. RPBE has no dispersion term, so can put a state that dispersion binds, as it does a large adsorbed molecule, far too high. The methods' agreement is therefore also counted without it. A value “on a cluster” is a hybrid's on the slab, corrected to the named method on a cluster that is cut from it, and so isn't independent of that hybrid's."}, {"for": ["hydroxylated monoclinic HfO₂(-111), with 2.3 terminal OH and 2.3 bridging OH per nm²", "hydroxylated α-Al₂O₃(0001), with 15.3 bridging OH per nm²", "α-cristobalite SiO₂(101) with 4.9 single silanols per nm²", "β-Si₃N₄(0001) with 6.0 NH₂ and 6.0 NH per nm²"], "about": "Plane-wave PAW DFT on slabs in the DFT code, with no zero-point terms. A learned potential proposed the structures, r²SCAN+rVV10 converged them, and any other method is a single point on those. This sort of step missed our check against measurements. Against 4 measured apparent activation energies, of silanes with silica's OH and of water with Al–CH₃, with zero-point terms added, r²SCAN+rVV10 was off by 0.27 eV on average (31% of their mean size), and too low in 2. On the same structures the error was 0.26 eV (30%) in HSE06-D3(BJ), 0.28 eV (33%) in rev-vdW-DF2, 0.48 eV (56%) in RPBE. Of 5 differences over 0.3 eV between those cases, r²SCAN+rVV10 had the right sign in 3, and was off by 0.45 eV (55%) on average. One reference was measured in supercritical CO₂, and one is our slope through two measured rates. No barrier of a metal precursor, or on a nitride, was checked. As a rough test of energies, one molecule's ligand exchanges in r²SCAN+rVV10 released this share of a whole cycle's measured heat, which includes the film's condensation: 72% for Al₂O₃. RPBE has no dispersion term, so can put a state that dispersion binds, as it does a large adsorbed molecule, far too high. The methods' agreement is therefore also counted without it."}], "members": [{"member": "Si(100)-(2×1), with one H on each dimer atom", "note": "Its own record lists a doubt.", "r²SCAN+rVV10": 1.53, "HSE06-D3(BJ)": 1.49, "rev-vdW-DF2": 1.49, "RPBE": 2.04, "ωB97M-V on a cluster": 1.7}, {"member": "hydroxylated monoclinic HfO₂(-111), with 2.3 terminal OH and 2.3 bridging OH per nm²", "note": "Its own record lists a doubt.", "r²SCAN+rVV10": 0.46, "HSE06-D3(BJ)": 0.52, "rev-vdW-DF2": 0.39, "RPBE": 1.01, "ωB97M-V": 0.56}, {"member": "hydroxylated α-Al₂O₃(0001), with 15.3 bridging OH per nm²", "r²SCAN+rVV10": 1.05, "HSE06-D3(BJ)": 1.16, "rev-vdW-DF2": 0.98, "RPBE": 1.94, "ωB97M-V": 1.31}, {"member": "α-cristobalite SiO₂(101) with 4.9 single silanols per nm²", "r²SCAN+rVV10": 0.77, "HSE06-D3(BJ)": 0.81, "rev-vdW-DF2": 0.73, "RPBE": 0.88, "ωB97M-V": 0.84}, {"member": "β-Si₃N₄(0001) with 6.0 NH₂ and 6.0 NH per nm²", "r²SCAN+rVV10": 1.05, "HSE06-D3(BJ)": 1.15, "rev-vdW-DF2": 1.14, "RPBE": 2.05, "ωB97M-V": 1.17}], "agreement": {"margin": 0.03, "all methods but RPBE and ωB97M-V on a cluster": {"on_each_member's_sign": {"agree": 5, "disagree": 0}, "on_each_pair's_order": {"agree": 9, "disagree": 1}}, "all methods": {"on_each_member's_sign": {"agree": 5, "disagree": 0}, "on_each_pair's_order": {"agree": 7, "disagree": 2, "too_close_to_tell": 1}}, "HSE06-D3(BJ) against r²SCAN+rVV10": {"on_each_member's_sign": {"agree": 5, "disagree": 0}, "on_each_pair's_order": {"agree": 9, "disagree": 0, "too_close_to_tell": 1}, "mean_difference": 0.054, "mean_absolute_difference_as_percent_of_the_mean_size": 7.2, "mean_absolute_difference_in_changes_between_members_as_percent_of_their_mean_size": 14.9}, "rev-vdW-DF2 against r²SCAN+rVV10": {"on_each_member's_sign": {"agree": 5, "disagree": 0}, "on_each_pair's_order": {"agree": 9, "disagree": 0, "too_close_to_tell": 1}, "mean_difference": -0.026, "mean_absolute_difference_as_percent_of_the_mean_size": 6.4, "mean_absolute_difference_in_changes_between_members_as_percent_of_their_mean_size": 14.5}, "ωB97M-V against r²SCAN+rVV10": {"on_each_member's_sign": {"agree": 4, "disagree": 0}, "on_each_pair's_order": {"agree": 5, "disagree": 0, "too_close_to_tell": 1}, "mean_difference": 0.137, "mean_absolute_difference_as_percent_of_the_mean_size": 16.5, "mean_absolute_difference_in_changes_between_members_as_percent_of_their_mean_size": 28.8}, "RPBE against r²SCAN+rVV10": {"on_each_member's_sign": {"agree": 5, "disagree": 0}, "on_each_pair's_order": {"agree": 7, "disagree": 1, "too_close_to_tell": 2}, "mean_difference": 0.612, "mean_absolute_difference_as_percent_of_the_mean_size": 63.0, "mean_absolute_difference_in_changes_between_members_as_percent_of_their_mean_size": 89.3}}}, {"quantity": "the saddle's energy from the gas, in eV", "methods_and_checks": [{"for": ["Si(100)-(2×1), with one H on each dimer atom"], "about": "Plane-wave PAW DFT on slabs in the DFT code, with no zero-point terms. A learned potential proposed the structures, r²SCAN+rVV10 converged them, and any other method is a single point on those. This sort of step hasn't been checked against measurements. Where 17 of our saddles' energies from the gas were set against experiments, mostly for small molecules on silicon and metals, r²SCAN+rVV10 was off by 0.38 eV on average (70% of their mean size), and too low in 16. On the same structures the error was 0.30 eV (55%) in rev-vdW-DF2, 0.28 eV (51%) in RPBE. RPBE has no dispersion term, so can put a state that dispersion binds, as it does a large adsorbed molecule, far too high. The methods' agreement is therefore also counted without it. A value “on a cluster” is a hybrid's on the slab, corrected to the named method on a cluster that is cut from it, and so isn't independent of that hybrid's."}, {"for": ["hydroxylated monoclinic HfO₂(-111), with 2.3 terminal OH and 2.3 bridging OH per nm²", "hydroxylated α-Al₂O₃(0001), with 15.3 bridging OH per nm²", "α-cristobalite SiO₂(101) with 4.9 single silanols per nm²", "β-Si₃N₄(0001) with 6.0 NH₂ and 6.0 NH per nm²"], "about": "Plane-wave PAW DFT on slabs in the DFT code, with no zero-point terms. A learned potential proposed the structures, r²SCAN+rVV10 converged them, and any other method is a single point on those. This sort of step missed our check against measurements. Against 4 measured apparent activation energies, of silanes with silica's OH and of water with Al–CH₃, with zero-point terms added, r²SCAN+rVV10 was off by 0.27 eV on average (31% of their mean size), and too low in 2. On the same structures the error was 0.26 eV (30%) in HSE06-D3(BJ), 0.28 eV (33%) in rev-vdW-DF2, 0.48 eV (56%) in RPBE. Of 5 differences over 0.3 eV between those cases, r²SCAN+rVV10 had the right sign in 3, and was off by 0.45 eV (55%) on average. One reference was measured in supercritical CO₂, and one is our slope through two measured rates. No barrier of a metal precursor, or on a nitride, was checked. As a rough test of energies, one molecule's ligand exchanges in r²SCAN+rVV10 released this share of a whole cycle's measured heat, which includes the film's condensation: 72% for Al₂O₃. RPBE has no dispersion term, so can put a state that dispersion binds, as it does a large adsorbed molecule, far too high. The methods' agreement is therefore also counted without it."}], "members": [{"member": "Si(100)-(2×1), with one H on each dimer atom", "note": "Its own record lists a doubt.", "r²SCAN+rVV10": 0.87, "HSE06-D3(BJ)": 0.62, "rev-vdW-DF2": 0.8, "RPBE": 2.01, "ωB97M-V on a cluster": 0.87}, {"member": "hydroxylated monoclinic HfO₂(-111), with 2.3 terminal OH and 2.3 bridging OH per nm²", "note": "Its own record lists a doubt.", "r²SCAN+rVV10": -2.25, "HSE06-D3(BJ)": -2.26, "rev-vdW-DF2": -1.73, "RPBE": 1.01, "ωB97M-V": -2.22}, {"member": "hydroxylated α-Al₂O₃(0001), with 15.3 bridging OH per nm²", "r²SCAN+rVV10": -0.47, "HSE06-D3(BJ)": -0.48, "rev-vdW-DF2": -0.35, "RPBE": 1.94, "ωB97M-V": -0.31}, {"member": "α-cristobalite SiO₂(101) with 4.9 single silanols per nm²", "r²SCAN+rVV10": -0.63, "HSE06-D3(BJ)": -0.63, "rev-vdW-DF2": -0.52, "RPBE": 0.88, "ωB97M-V": -0.59}, {"member": "β-Si₃N₄(0001) with 6.0 NH₂ and 6.0 NH per nm²", "r²SCAN+rVV10": 0.15, "HSE06-D3(BJ)": 0.14, "rev-vdW-DF2": 0.32, "RPBE": 2.05, "ωB97M-V": 0.2}], "agreement": {"margin": 0.03, "all methods but RPBE and ωB97M-V on a cluster": {"on_each_member's_sign": {"agree": 5, "disagree": 0}, "on_each_pair's_order": {"agree": 10, "disagree": 0}}, "all methods": {"on_each_member's_sign": {"agree": 2, "disagree": 3}, "on_each_pair's_order": {"agree": 8, "disagree": 2}}, "HSE06-D3(BJ) against r²SCAN+rVV10": {"on_each_member's_sign": {"agree": 5, "disagree": 0}, "on_each_pair's_order": {"agree": 10, "disagree": 0}, "mean_difference": -0.056, "mean_absolute_difference_as_percent_of_the_mean_size": 6.4, "mean_absolute_difference_in_changes_between_members_as_percent_of_their_mean_size": 7.1}, "rev-vdW-DF2 against r²SCAN+rVV10": {"on_each_member's_sign": {"agree": 5, "disagree": 0}, "on_each_pair's_order": {"agree": 10, "disagree": 0}, "mean_difference": 0.17, "mean_absolute_difference_as_percent_of_the_mean_size": 22.7, "mean_absolute_difference_in_changes_between_members_as_percent_of_their_mean_size": 17.7}, "ωB97M-V against r²SCAN+rVV10": {"on_each_member's_sign": {"agree": 4, "disagree": 0}, "on_each_pair's_order": {"agree": 6, "disagree": 0}, "mean_difference": 0.07, "mean_absolute_difference_as_percent_of_the_mean_size": 8.0, "mean_absolute_difference_in_changes_between_members_as_percent_of_their_mean_size": 5.4}, "RPBE against r²SCAN+rVV10": {"on_each_member's_sign": {"agree": 2, "disagree": 3}, "on_each_pair's_order": {"agree": 8, "disagree": 2}, "mean_difference": 2.04, "mean_absolute_difference_as_percent_of_the_mean_size": 233.9, "mean_absolute_difference_in_changes_between_members_as_percent_of_their_mean_size": 73.2}}}, {"quantity": "the adsorption energy, in eV", "methods_and_checks": [{"for": ["Si(100)-(2×1), with one H on each dimer atom"], "about": "Plane-wave PAW DFT on slabs in the DFT code, with no zero-point terms. A learned potential proposed the structures, r²SCAN+rVV10 converged them, and any other method is a single point on those. This sort of step hasn't been checked against measurements. Where 17 of our saddles' energies from the gas were set against experiments, mostly for small molecules on silicon and metals, r²SCAN+rVV10 was off by 0.38 eV on average (70% of their mean size), and too low in 16. On the same structures the error was 0.30 eV (55%) in rev-vdW-DF2, 0.28 eV (51%) in RPBE. RPBE has no dispersion term, so can put a state that dispersion binds, as it does a large adsorbed molecule, far too high. The methods' agreement is therefore also counted without it. A value “on a cluster” is a hybrid's on the slab, corrected to the named method on a cluster that is cut from it, and so isn't independent of that hybrid's."}, {"for": ["hydroxylated monoclinic HfO₂(-111), with 2.3 terminal OH and 2.3 bridging OH per nm²", "hydroxylated α-Al₂O₃(0001), with 15.3 bridging OH per nm²", "α-cristobalite SiO₂(101) with 4.9 single silanols per nm²", "β-Si₃N₄(0001) with 6.0 NH₂ and 6.0 NH per nm²"], "about": "Plane-wave PAW DFT on slabs in the DFT code, with no zero-point terms. A learned potential proposed the structures, r²SCAN+rVV10 converged them, and any other method is a single point on those. This sort of step missed our check against measurements. Against 4 measured apparent activation energies, of silanes with silica's OH and of water with Al–CH₃, with zero-point terms added, r²SCAN+rVV10 was off by 0.27 eV on average (31% of their mean size), and too low in 2. On the same structures the error was 0.26 eV (30%) in HSE06-D3(BJ), 0.28 eV (33%) in rev-vdW-DF2, 0.48 eV (56%) in RPBE. Of 5 differences over 0.3 eV between those cases, r²SCAN+rVV10 had the right sign in 3, and was off by 0.45 eV (55%) on average. One reference was measured in supercritical CO₂, and one is our slope through two measured rates. No barrier of a metal precursor, or on a nitride, was checked. As a rough test of energies, one molecule's ligand exchanges in r²SCAN+rVV10 released this share of a whole cycle's measured heat, which includes the film's condensation: 72% for Al₂O₃. RPBE has no dispersion term, so can put a state that dispersion binds, as it does a large adsorbed molecule, far too high. The methods' agreement is therefore also counted without it."}], "members": [{"member": "Si(100)-(2×1), with one H on each dimer atom", "note": "Its own record lists a doubt.", "r²SCAN+rVV10": -0.66, "HSE06-D3(BJ)": -0.87, "rev-vdW-DF2": -0.69, "RPBE": 0.41, "ωB97M-V on a cluster": -0.83}, {"member": "hydroxylated monoclinic HfO₂(-111), with 2.3 terminal OH and 2.3 bridging OH per nm²", "note": "Its own record lists a doubt.", "r²SCAN+rVV10": -2.72, "HSE06-D3(BJ)": -2.78, "rev-vdW-DF2": -2.12, "RPBE": 0.66, "ωB97M-V": -2.79}, {"member": "hydroxylated α-Al₂O₃(0001), with 15.3 bridging OH per nm²", "r²SCAN+rVV10": -1.52, "HSE06-D3(BJ)": -1.64, "rev-vdW-DF2": -1.33, "RPBE": 0.62, "ωB97M-V": -1.62}, {"member": "α-cristobalite SiO₂(101) with 4.9 single silanols per nm²", "r²SCAN+rVV10": -1.38, "HSE06-D3(BJ)": -1.44, "rev-vdW-DF2": -1.24, "RPBE": 0.33, "ωB97M-V": -1.43}, {"member": "β-Si₃N₄(0001) with 6.0 NH₂ and 6.0 NH per nm²", "r²SCAN+rVV10": -0.89, "HSE06-D3(BJ)": -1.01, "rev-vdW-DF2": -0.81, "RPBE": 0.33, "ωB97M-V": -0.96}], "agreement": {"margin": 0.03, "all methods but RPBE and ωB97M-V on a cluster": {"on_each_member's_sign": {"agree": 5, "disagree": 0}, "on_each_pair's_order": {"agree": 10, "disagree": 0}}, "all methods": {"on_each_member's_sign": {"agree": 0, "disagree": 5}, "on_each_pair's_order": {"agree": 2, "disagree": 7, "too_close_to_tell": 1}}, "HSE06-D3(BJ) against r²SCAN+rVV10": {"on_each_member's_sign": {"agree": 5, "disagree": 0}, "on_each_pair's_order": {"agree": 10, "disagree": 0}, "mean_difference": -0.114, "mean_absolute_difference_as_percent_of_the_mean_size": 7.9, "mean_absolute_difference_in_changes_between_members_as_percent_of_their_mean_size": 7.6}, "rev-vdW-DF2 against r²SCAN+rVV10": {"on_each_member's_sign": {"agree": 5, "disagree": 0}, "on_each_pair's_order": {"agree": 10, "disagree": 0}, "mean_difference": 0.196, "mean_absolute_difference_as_percent_of_the_mean_size": 14.5, "mean_absolute_difference_in_changes_between_members_as_percent_of_their_mean_size": 28.8}, "ωB97M-V against r²SCAN+rVV10": {"on_each_member's_sign": {"agree": 4, "disagree": 0}, "on_each_pair's_order": {"agree": 6, "disagree": 0}, "mean_difference": -0.0725, "mean_absolute_difference_as_percent_of_the_mean_size": 4.5, "mean_absolute_difference_in_changes_between_members_as_percent_of_their_mean_size": 2.7}, "RPBE against r²SCAN+rVV10": {"on_each_member's_sign": {"agree": 0, "disagree": 5}, "on_each_pair's_order": {"agree": 2, "disagree": 7, "too_close_to_tell": 1}, "mean_difference": 1.9, "mean_absolute_difference_as_percent_of_the_mean_size": 132.8, "mean_absolute_difference_in_changes_between_members_as_percent_of_their_mean_size": 116.6}}}, {"quantity": "the reaction energy, in eV", "methods_and_checks": [{"for": ["Si(100)-(2×1), with one H on each dimer atom"], "about": "Plane-wave PAW DFT on slabs in the DFT code, with no zero-point terms. A learned potential proposed the structures, r²SCAN+rVV10 converged them, and any other method is a single point on those. This sort of step hasn't been checked against measurements. Where 17 of our saddles' energies from the gas were set against experiments, mostly for small molecules on silicon and metals, r²SCAN+rVV10 was off by 0.38 eV on average (70% of their mean size), and too low in 16. On the same structures the error was 0.30 eV (55%) in rev-vdW-DF2, 0.28 eV (51%) in RPBE. RPBE has no dispersion term, so can put a state that dispersion binds, as it does a large adsorbed molecule, far too high. The methods' agreement is therefore also counted without it. A value “on a cluster” is a hybrid's on the slab, corrected to the named method on a cluster that is cut from it, and so isn't independent of that hybrid's."}, {"for": ["hydroxylated monoclinic HfO₂(-111), with 2.3 terminal OH and 2.3 bridging OH per nm²", "hydroxylated α-Al₂O₃(0001), with 15.3 bridging OH per nm²", "α-cristobalite SiO₂(101) with 4.9 single silanols per nm²", "β-Si₃N₄(0001) with 6.0 NH₂ and 6.0 NH per nm²"], "about": "Plane-wave PAW DFT on slabs in the DFT code, with no zero-point terms. A learned potential proposed the structures, r²SCAN+rVV10 converged them, and any other method is a single point on those. This sort of step missed our check against measurements. Against 4 measured apparent activation energies, of silanes with silica's OH and of water with Al–CH₃, with zero-point terms added, r²SCAN+rVV10 was off by 0.27 eV on average (31% of their mean size), and too low in 2. On the same structures the error was 0.26 eV (30%) in HSE06-D3(BJ), 0.28 eV (33%) in rev-vdW-DF2, 0.48 eV (56%) in RPBE. Of 5 differences over 0.3 eV between those cases, r²SCAN+rVV10 had the right sign in 3, and was off by 0.45 eV (55%) on average. One reference was measured in supercritical CO₂, and one is our slope through two measured rates. No barrier of a metal precursor, or on a nitride, was checked. As a rough test of energies, one molecule's ligand exchanges in r²SCAN+rVV10 released this share of a whole cycle's measured heat, which includes the film's condensation: 72% for Al₂O₃. RPBE has no dispersion term, so can put a state that dispersion binds, as it does a large adsorbed molecule, far too high. The methods' agreement is therefore also counted without it."}], "members": [{"member": "Si(100)-(2×1), with one H on each dimer atom", "note": "Its own record lists a doubt.", "r²SCAN+rVV10": 0.49, "HSE06-D3(BJ)": 0.07, "rev-vdW-DF2": 0.41, "RPBE": 0.9}, {"member": "hydroxylated monoclinic HfO₂(-111), with 2.3 terminal OH and 2.3 bridging OH per nm²", "note": "Its own record lists a doubt.", "r²SCAN+rVV10": -2.46, "HSE06-D3(BJ)": -2.63, "rev-vdW-DF2": -2.0, "RPBE": -0.41, "ωB97M-V": -2.62}, {"member": "hydroxylated α-Al₂O₃(0001), with 15.3 bridging OH per nm²", "r²SCAN+rVV10": -0.74, "HSE06-D3(BJ)": -0.95, "rev-vdW-DF2": -0.63, "RPBE": 0.27, "ωB97M-V": -0.81}, {"member": "α-cristobalite SiO₂(101) with 4.9 single silanols per nm²", "r²SCAN+rVV10": -0.66, "HSE06-D3(BJ)": -0.8, "rev-vdW-DF2": -0.58, "RPBE": -0.03, "ωB97M-V": -0.71}, {"member": "β-Si₃N₄(0001) with 6.0 NH₂ and 6.0 NH per nm²", "r²SCAN+rVV10": -0.1, "HSE06-D3(BJ)": -0.33, "rev-vdW-DF2": -0.05, "RPBE": 0.6, "ωB97M-V": -0.21}], "agreement": {"margin": 0.03, "all methods but RPBE": {"on_each_member's_sign": {"agree": 5, "disagree": 0}, "on_each_pair's_order": {"agree": 10, "disagree": 0}}, "all methods": {"on_each_member's_sign": {"agree": 2, "disagree": 2, "too_close_to_tell": 1}, "on_each_pair's_order": {"agree": 9, "disagree": 1}}, "HSE06-D3(BJ) against r²SCAN+rVV10": {"on_each_member's_sign": {"agree": 5, "disagree": 0}, "on_each_pair's_order": {"agree": 10, "disagree": 0}, "mean_difference": -0.234, "mean_absolute_difference_as_percent_of_the_mean_size": 26.3, "mean_absolute_difference_in_changes_between_members_as_percent_of_their_mean_size": 9.5}, "rev-vdW-DF2 against r²SCAN+rVV10": {"on_each_member's_sign": {"agree": 5, "disagree": 0}, "on_each_pair's_order": {"agree": 10, "disagree": 0}, "mean_difference": 0.124, "mean_absolute_difference_as_percent_of_the_mean_size": 17.5, "mean_absolute_difference_in_changes_between_members_as_percent_of_their_mean_size": 17.4}, "ωB97M-V against r²SCAN+rVV10": {"on_each_member's_sign": {"agree": 4, "disagree": 0}, "on_each_pair's_order": {"agree": 6, "disagree": 0}, "mean_difference": -0.0975, "mean_absolute_difference_as_percent_of_the_mean_size": 9.8, "mean_absolute_difference_in_changes_between_members_as_percent_of_their_mean_size": 5.2}, "RPBE against r²SCAN+rVV10": {"on_each_member's_sign": {"agree": 2, "disagree": 2, "too_close_to_tell": 1}, "on_each_pair's_order": {"agree": 9, "disagree": 1}, "mean_difference": 0.96, "mean_absolute_difference_as_percent_of_the_mean_size": 107.9, "mean_absolute_difference_in_changes_between_members_as_percent_of_their_mean_size": 56.0}}}]}